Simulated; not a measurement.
{"material": "amorphous SiO₂/largely crystalline HfO₂ with an oxide layer of Hg", "family": "dipole layers between amorphous silica and largely crystalline hafnia", "design": {"dopant": "Hg", "codopant": null, "share": 50}, "added_cations_1e14_per_cm2": {"Hg": 7.26}, "method": "Learned potentials made this structure. NEP89 quenched the two films, and PET-MAD relaxed them, and then, with every mass set to 25 u, melted the middle of the stack at 5000 K, held it at 3200 K for 4.5 ps, cooled it to 1400 K in 9 ps and then to 100 K, and relaxed it. r²SCAN at 500 eV (PAW, Γ point, dipole correction) then relaxed it for up to 12 steps, towards 0.12 eV/Å. Atoms tagged 0 stayed where the potentials put them, and those tagged 2 moved as one body. The undoped stacks' and crystalline oxides' values were calculated beforehand in the DFT code, with the same PAW files. A threshold shift is the vacuum step of a blank, which is the same stack with a layer of HfO₂, less this stack's.", "check_against_measurements": "This method missed its check: for six elements, differences between mean shifts were 0.32 V off, where 0.25 was allowed and predicting no change gives 0.44. That supports a large change's direction, and not its size. The other quantities are unchecked. No measured shift was compared for Hg.", "limits": "There is no silicon channel, gate metal or fixed charge, and the layer was put at the interface by hand. The potentials have no explicit long-range electrostatics. PET-MAD's energies favour large dipoles more than r²SCAN's do, so it probably exaggerates differences between layers. The slab's free faces can set its gap. The melt's height is fixed by an assumed volume for each oxide, which the added thickness mostly repeats.", "note": "This is one small glass. Its step scatters from glass to glass by 0.6 to 1.2 V, depending on the layer, so only the mean of many is a prediction. A state's shares are as the DFT code divides it among the atoms, and another division would give other shares.", "zero_of_the_shifts": "The blank only adds HfO₂ to HfO₂, which should shift nothing, yet its vacuum step lies 0.26 ± 0.05 V from that of the stack with no layer, for an unknown cause. So the zero of these shifts is unsure by about that much, and those from the blank were mostly more negative than the measured ones.", "r2SCAN": {"vacuum_step_hafnia_less_silica_eV": -1.468, "slab_gap_eV": 2.726, "highest_filled_state_shares": {"Si": 0.01, "O": 0.53, "Hf": 0.02, "Hg": 0.44}, "lowest_empty_state_shares": {"Si": 0.03, "O": 0.5, "Hf": 0.04, "Hg": 0.43}, "threshold_shift_V": -0.005, "largest_force_left_eV_per_angstrom": 0.095, "dopants": {"Hg": {"effective_coordination_number": 3.33, "oxygen_bond_angstrom": 2.249, "share_of_its_oxygens_on_Si": 0.53, "share_of_its_oxygens_on_Hf": 0.47}}, "Si_O_Si_bridges": 43, "oxygens_on_one_Si": 10, "O_O_bonds": 1}, "structure_from_the_learned_potentials": {"cell_angstrom": [10.5, 10.5, 29.0], "elements": "Si Si O O O O O Si O O Si O O O Si O O O Si O O Si Si O O O O Si O O O O Si O Si O Si O Si O O O O O Si O Si Si Si O O Si Si O O O O O O Si O O O O O Si O Si Si O Si O O O O Hf O Hf Hf Hf O O O O O O Hf Hf Hf O O O Hf Hf Hf O O O O O Hf O O O O Hf Hf O O Hf O Hf O O O Hf Hf O O O Hf Hf O O Hf O Hf Hf O Hf O Hf O O O O O O O O O O O O Hg Hg O O O Hg Hg O Hg Hg O O Hg O O Hg", "tags": "0001110101000000110010010001101100011110110111111000000001011011000101102221221221121121121221121121222211112222121212121211112221221111111122221111111111111111", "positions_angstrom": [[7.484, 8.54, 6.32], [7.099, 0.85, 6.309], [1.597, 6.34, 5.978], [2.432, 1.957, 13.134], [5.35, 6.21, 11.48], [0.576, 5.543, 13.102], [4.735, 9.194, 8.987], [1.826, 9.395, 11.714], [6.748, 2.186, 5.442], [8.458, 0.215, 11.676], [2.865, 2.581, 6.445], [6.34, 3.605, 7.553], [8.898, 7.745, 6.367], [1.711, 3.65, 6.008], [1.023, 4.974, 6.619], [5.766, 0.5, 7.208], [2.978, 5.929, 12.169], [7.496, 7.3, 10.199], [5.43, 6.338, 6.084], [4.28, 2.982, 5.805], [7.864, 5.601, 12.295], [6.027, 9.98, 8.459], [9.657, 0.68, 8.139], [10.001, 2.352, 11.59], [5.428, 6.012, 7.699], [2.886, 7.628, 7.935], [1.308, 4.886, 8.221], [4.211, 5.052, 11.579], [1.064, 6.418, 10.562], [9.919, 5.189, 6.428], [6.777, 0.056, 9.762], [1.437, 8.056, 12.564], [6.574, 5.019, 8.336], [10.076, 2.051, 8.933], [5.82, 3.424, 6.012], [1.58, 3.088, 10.257], [9.796, 0.869, 12.286], [4.541, 3.913, 12.657], [1.472, 6.488, 12.122], [6.456, 7.503, 5.654], [3.676, 1.714, 10.624], [9.931, 4.519, 9.91], [7.07, 8.876, 7.868], [3.109, 10.185, 12.306], [6.914, 6.002, 11.088], [6.732, 4.845, 9.924], [9.43, 0.553, 15.427], [3.623, 1.262, 12.206], [8.131, 9.877, 10.348], [3.097, 2.569, 8.044], [2.08, 8.963, 5.848], [1.762, 10.338, 6.679], [2.645, 7.499, 6.33], [8.332, 1.097, 7.328], [2.472, 10.2, 8.123], [7.482, 9.965, 5.508], [10.321, 6.966, 8.378], [2.339, 8.877, 10.26], [4.007, 6.961, 5.641], [0.399, 5.719, 9.306], [0.551, 10.411, 11.854], [2.395, 1.121, 5.924], [9.33, 10.036, 9.252], [3.857, 4.307, 10.129], [0.201, 0.15, 7.008], [9.241, 6.435, 7.257], [7.943, 5.784, 7.948], [10.472, 3.0, 10.158], [3.154, 8.936, 8.856], [7.955, 8.388, 11.06], [3.09, 2.925, 9.671], [5.884, 4.93, 5.356], [5.806, 4.189, 21.628], [5.808, 7.69, 21.621], [8.334, 0.696, 21.822], [8.11, 6.158, 18.075], [8.331, 7.694, 21.819], [4.549, 0.69, 23.205], [5.577, 0.725, 19.529], [9.799, 4.192, 23.217], [3.079, 7.686, 21.812], [1.841, 4.206, 18.002], [9.416, 1.086, 13.846], [0.559, 0.702, 21.624], [1.712, 0.816, 17.988], [1.749, 5.972, 19.993], [4.551, 4.188, 23.21], [8.208, 2.247, 18.12], [0.4, 7.481, 19.462], [5.839, 2.442, 23.585], [7.356, 4.149, 18.042], [0.555, 4.19, 21.634], [9.8, 7.693, 23.206], [3.058, 9.62, 18.173], [0.611, 4.21, 19.543], [3.4, 2.436, 23.64], [9.236, 8.018, 18.478], [9.255, 0.27, 18.693], [0.591, 9.444, 23.568], [6.939, 9.454, 19.895], [1.968, 9.44, 22.101], [0.557, 7.688, 21.623], [3.083, 0.693, 21.814], [3.401, 9.438, 23.626], [4.499, 5.871, 19.629], [0.458, 0.848, 19.486], [5.735, 4.19, 19.455], [5.055, 1.218, 12.962], [8.65, 5.948, 23.638], [9.803, 0.694, 23.208], [5.81, 0.7, 21.626], [1.964, 2.44, 22.114], [3.493, 5.902, 15.98], [5.839, 9.441, 23.572], [3.106, 2.602, 16.079], [7.216, 5.942, 22.11], [3.157, 2.514, 18.12], [8.331, 4.193, 21.831], [4.23, 0.723, 17.949], [3.401, 5.943, 23.636], [5.461, 7.72, 19.526], [7.218, 9.444, 22.109], [1.785, 2.46, 19.997], [9.851, 2.676, 19.203], [7.889, 9.467, 17.906], [7.051, 2.376, 19.961], [4.548, 7.687, 23.2], [1.963, 5.937, 22.113], [8.652, 9.443, 23.637], [3.182, 5.841, 17.975], [0.59, 5.944, 23.584], [7.215, 2.444, 22.116], [1.409, 9.37, 19.753], [4.453, 4.146, 17.849], [1.383, 7.208, 17.735], [6.825, 0.765, 17.883], [3.945, 7.757, 18.12], [4.517, 2.498, 19.726], [6.705, 7.718, 17.875], [6.3, 8.235, 14.412], [8.652, 2.442, 23.644], [5.839, 5.941, 23.577], [0.591, 2.44, 23.587], [3.08, 4.189, 21.828], [0.727, 8.522, 16.274], [5.7, 9.958, 13.668], [3.062, 9.326, 16.17], [4.381, 9.521, 19.807], [9.131, 1.882, 16.332], [8.15, 5.969, 14.236], [4.117, 3.886, 14.74], [9.769, 5.666, 19.192], [2.712, 0.666, 15.213], [1.431, 3.713, 13.149], [6.991, 6.003, 19.93], [8.419, 9.898, 15.988], [4.798, 7.222, 15.233], [0.403, 10.335, 15.402], [8.511, 6.159, 16.175], [6.875, 3.093, 14.844]]}, "structure_after_r2SCAN": {"cell_angstrom": [10.5, 10.5, 29.0], "elements": "Si Si O O O O O Si O O Si O O O Si O O O Si O O Si Si O O O O Si O O O O Si O Si O Si O Si O O O O O Si O Si Si Si O O Si Si O O O O O O Si O O O O O Si O Si Si O Si O O O O Hf O Hf Hf Hf O O O O O O Hf Hf Hf O O O Hf Hf Hf O O O O O Hf O O O O Hf Hf O O Hf O Hf O O O Hf Hf O O O Hf Hf O O Hf O Hf Hf O Hf O Hf O O O O O O O O O O O O Hg Hg O O O Hg Hg O Hg Hg O O Hg O O Hg", "tags": "0001110101000000110010010001101100011110110111111000000001011011000101102221221221121121121221121121222211112222121212121211112221221111111122221111111111111111", "positions_angstrom": [[7.484, 8.54, 6.32], [7.099, 0.85, 6.309], [1.597, 6.34, 5.978], [2.67, 2.01, 13.064], [5.438, 6.365, 11.317], [0.782, 5.558, 13.122], [4.735, 9.194, 8.987], [1.962, 9.394, 11.684], [6.748, 2.186, 5.442], [8.568, 0.222, 11.645], [2.865, 2.581, 6.445], [6.34, 3.605, 7.553], [8.898, 7.745, 6.367], [1.711, 3.65, 6.008], [1.023, 4.974, 6.619], [5.766, 0.5, 7.208], [3.108, 5.942, 12.065], [7.696, 7.279, 10.142], [5.43, 6.338, 6.084], [4.28, 2.982, 5.805], [7.892, 5.595, 12.276], [6.027, 9.98, 8.459], [9.657, 0.68, 8.139], [10.087, 2.355, 11.553], [5.428, 6.012, 7.699], [2.886, 7.628, 7.935], [1.308, 4.886, 8.221], [4.352, 5.147, 11.391], [1.085, 6.424, 10.568], [9.919, 5.189, 6.428], [6.798, 0.029, 9.772], [1.586, 8.071, 12.573], [6.574, 5.019, 8.336], [10.076, 2.051, 8.933], [5.82, 3.424, 6.012], [1.634, 3.125, 10.235], [9.98, 0.834, 12.145], [4.83, 3.962, 12.34], [1.609, 6.508, 12.09], [6.456, 7.503, 5.654], [3.772, 1.772, 10.522], [9.953, 4.529, 9.913], [7.07, 8.876, 7.868], [3.254, 10.212, 12.201], [7.013, 6.029, 11.037], [6.778, 4.834, 9.917], [10.319, 0.356, 15.195], [3.776, 1.284, 12.083], [8.174, 9.873, 10.336], [3.097, 2.569, 8.044], [2.08, 8.963, 5.848], [1.762, 10.338, 6.679], [2.645, 7.499, 6.33], [8.332, 1.097, 7.328], [2.472, 10.2, 8.123], [7.482, 9.965, 5.508], [10.321, 6.966, 8.378], [2.411, 8.785, 10.26], [4.007, 6.961, 5.641], [0.412, 5.732, 9.31], [0.696, 10.402, 11.608], [2.395, 1.121, 5.924], [9.345, 10.014, 9.219], [3.889, 4.403, 9.973], [0.201, 0.15, 7.008], [9.241, 6.435, 7.257], [7.943, 5.784, 7.948], [10.525, 3.018, 10.13], [3.154, 8.936, 8.856], [8.059, 8.378, 11.038], [3.135, 2.987, 9.627], [5.884, 4.93, 5.356], [6.926, 4.055, 21.325], [6.928, 7.556, 21.318], [9.454, 0.562, 21.519], [9.196, 6.019, 17.796], [9.451, 7.56, 21.516], [5.67, 0.555, 22.902], [6.634, 0.581, 19.242], [10.919, 4.058, 22.914], [4.2, 7.552, 21.509], [2.903, 4.075, 17.693], [9.872, 0.931, 13.733], [1.679, 0.568, 21.321], [2.75, 0.68, 17.67], [2.859, 5.841, 19.672], [5.671, 4.053, 22.908], [9.283, 2.103, 17.88], [1.498, 7.347, 19.156], [6.96, 2.307, 23.282], [8.446, 4.008, 17.751], [1.675, 4.056, 21.331], [10.92, 7.559, 22.903], [4.105, 9.455, 17.879], [1.701, 4.073, 19.242], [4.52, 2.301, 23.337], [10.312, 7.868, 18.227], [10.315, 0.122, 18.493], [1.711, 9.31, 23.265], [8.013, 9.314, 19.635], [3.088, 9.306, 21.798], [1.678, 7.554, 21.32], [4.204, 0.559, 21.512], [4.521, 9.303, 23.323], [5.59, 5.735, 19.346], [1.542, 0.714, 19.195], [6.828, 4.059, 19.154], [5.244, 1.243, 12.76], [9.77, 5.814, 23.336], [10.923, 0.56, 22.906], [6.93, 0.566, 21.323], [3.084, 2.306, 21.811], [4.433, 5.788, 15.7], [6.959, 9.307, 23.27], [4.137, 2.444, 15.835], [8.336, 5.808, 21.807], [4.234, 2.382, 17.856], [9.451, 4.059, 21.528], [5.272, 0.574, 17.671], [4.521, 5.808, 23.334], [6.53, 7.574, 19.24], [8.338, 9.31, 21.806], [2.901, 2.326, 19.687], [10.953, 2.537, 18.917], [8.954, 9.307, 17.718], [8.144, 2.248, 19.682], [5.668, 7.553, 22.897], [3.083, 5.803, 21.81], [9.772, 9.309, 23.334], [4.24, 5.708, 17.699], [1.71, 5.81, 23.282], [8.336, 2.31, 21.813], [2.517, 9.236, 19.452], [5.518, 4.023, 17.561], [2.449, 7.136, 17.421], [7.894, 0.626, 17.63], [5.031, 7.619, 17.811], [5.617, 2.368, 19.437], [7.779, 7.566, 17.614], [6.942, 8.386, 14.039], [9.772, 2.308, 23.341], [6.959, 5.807, 23.274], [1.712, 2.305, 23.284], [4.2, 4.055, 21.525], [1.703, 8.352, 15.871], [6.084, 10.027, 13.38], [3.973, 9.184, 15.879], [5.457, 9.372, 19.517], [10.218, 1.676, 16.141], [8.708, 5.963, 14.073], [4.826, 3.776, 14.394], [10.88, 5.522, 18.862], [3.456, 0.593, 15.06], [1.692, 3.749, 13.14], [8.092, 5.856, 19.634], [9.419, 9.659, 15.804], [5.595, 7.199, 14.889], [1.282, 10.157, 14.924], [9.529, 6.069, 15.88], [7.627, 2.967, 14.604]]}, "run_times": ["melt and quench of 2 cells with the learned potential PET-MAD, 64 runs (160 atoms): 2,447 to 7,797 s each on 4 vCPUs (AMD EPYC, Intel Xeon).", "r²SCAN relaxation, 121 runs (160 atoms): 114 to 1,939 s each on 16 vCPUs (AMD EPYC, Intel Xeon).", "HSE06 single point, 3 runs (160 atoms): 553 to 1,151 s each on 16 vCPUs (AMD EPYC, Intel Xeon)."]}